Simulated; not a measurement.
{"formula": "C24H24MnN6O4", "space_group": "P-1", "property": "Bader charges", "method": {"name": "r²SCAN+rVV10, with Bader's analysis of the density", "program": "our DFT code", "known_error": "In our tests on over 100 crystals, our DFT code's and VASP's mean charges of an element differed by 0.01 e in the median, and by about 0.3 e at most, in perchlorates, where our DFT code's match a calculation with all the electrons."}, "notes": ["Sites are numbered by element in the order of the structure's list, and are given only where an element's atoms differ by 0.05 e or more.", "A Bader charge is not an oxidation state: in a salt it's usually smaller, and in an alloy it also counts how the atoms share the space.", "Our own script averages the atoms' charges, and gives any maximum of the density on a bond between two like atoms of a non-metal or metalloid to those atoms.", "The remaining notes are on the crystal's structure and ground state.", "Without a U, the gap in r²SCAN+rVV10 of a compound with moments on an open d shell can be several times too narrow.", "r²SCAN+rVV10 can choose the wrong magnetic order, or give one to a crystal that really has none."], "caution": "The crystal's structure or ground state is in some doubt; see the notes after the results.", "values": {"mean_charges_e": {"N": -0.98, "H": 0.06, "Mn": 1.6, "C": 0.33, "O": -1.29}, "charges_of_unlike_sites_e": {"N1": -1.32, "N2": -0.88, "N3": -0.74, "H1": 0.06, "H2": 0.03, "H3": 0.07, "H4": 0.15, "H5": 0.05, "H6": 0.08, "H7": 0.03, "H8": 0.03, "H9": 0.05, "H10": 0.02, "H11": 0.18, "H12": 0.03, "C1": 1.09, "C2": 0.34, "C3": -0.04, "C4": -0.03, "C5": -0.04, "C6": 1.03, "C7": -0.02, "C8": -0.02, "C9": -0.02, "C10": 1.72, "C11": -0.02, "C12": -0.04}, "mean_basin_volumes_Å3": {"N": 13.7, "H": 6.0, "Mn": 10.1, "C": 9.1, "O": 15.0}}, "structure": {"cell": {"a": 5.023, "b": 9.299, "c": 11.549, "alpha": 93.69, "beta": 93.23, "gamma": 104.06}, "sites": [["N", "2i", 0.1133, 0.0847, 0.8282], ["N", "2i", 0.1126, 0.197, 0.6688], ["N", "2i", 0.3138, 0.1232, 0.6601], ["H", "2i", -0.0664, 0.2035, 0.5036], ["H", "2i", 0.0197, 0.4335, 0.3357], ["H", "2i", 0.1142, 0.6637, 0.3909], ["H", "2i", 0.1715, 0.7814, 0.2047], ["H", "2i", 0.1441, 0.5927, 0.0986], ["H", "2i", 0.2137, 0.3432, 0.1341], ["H", "2i", 0.1954, 0.4985, 0.7612], ["H", "2i", 0.2812, 0.6864, 0.7333], ["H", "2i", 0.2986, 0.1986, 0.2912], ["H", "2i", 0.1864, 0.1242, 0.4221], ["H", "2i", 0.443, 0.989, 0.7835], ["H", "2i", 0.4709, 0.8506, 0.6077], ["Mn", "1a", 0, 0, 0], ["C", "2i", -0.0048, 0.1729, 0.7689], ["C", "2i", 0.0383, 0.2824, 0.5754], ["C", "2i", 0.1953, 0.5746, 0.6929], ["C", "2i", 0.2822, 0.3938, 0.5367], ["C", "2i", 0.3033, 0.5526, 0.0574], ["C", "2i", 0.3061, 0.057, 0.7583], ["C", "2i", 0.3394, 0.4128, 0.0761], ["C", "2i", 0.3548, 0.5377, 0.5934], ["C", "2i", 0.3538, 0.1993, 0.3843], ["C", "2i", 0.4203, 0.7906, 0.9582], ["C", "2i", 0.4261, 0.3542, 0.4439], ["C", "2i", 0.4633, 0.6411, 0.9814], ["O", "2i", 0.1943, 0.8166, 0.9824], ["O", "2i", 0.3884, 0.1204, 0.0868]], "relaxed_in": "r²SCAN+rVV10", "starting_structure": "a measured one from the Crystallography Open Database"}, "ground_state": {"method": "r²SCAN+rVV10", "program": "our DFT code", "energy_above_hull_meV_per_atom": 184, "magnetic_order": "antiferromagnetic"}, "notes_on_the_results": {"notes": ["The remaining notes are on the crystal's structure and ground state.", "Its volume ends 6% smaller than in the measured structure from which it began."]}, "run_times": {"this_property": ["Our DFT code, r²SCAN+rVV10 single point with Bader charges (118 atoms, 48 k-points, spin-polarised): 3.0 min on 16 vCPUs (AMD EPYC)."]}}